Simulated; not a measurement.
{"series": "Ru adatoms on Mo(110), under strain", "what_changes": "the biaxial strain", "about": "These values are gathered from the members' own records, and the series may have further members that aren't given here. A pair of members is compared in the methods that have both. The methods disagree on it if two put it in opposite orders, each by more than any stated margin, and it's otherwise too close to tell if one is within that margin. Signs are counted likewise. A percentage is null where the mean size is within the margin. Agreement between methods doesn't show that they're right.", "quantities": [{"quantity": "barrier for hopping, in the easiest direction, in eV", "methods_and_checks": [{"for": ["3% of biaxial compression", "1.5% of biaxial compression", "1.5% of biaxial tension", "3% of biaxial tension"], "about": "Plane-wave PAW in the DFT code. Sites and paths were searched on a learned potential that was corrected to each member's first method, and were converged in every semilocal one, while any hybrid's values are single points. A barrier for hopping is the highest saddle on the lowest route that was found from the adatom's lowest site to a copy of it, less that site's energy. On flat faces, mostly of metals, r²SCAN+rVV10's barriers have a median error of 26% against 87 measurements, which misses our mark of 20%. No strained, capped, alloyed or partly covered metal was among them."}, {"for": ["no strain"], "about": "Plane-wave PAW in the DFT code. Sites and paths were searched on a learned potential that was corrected to each member's first method, and were converged in every semilocal one, while any hybrid's values are single points. A barrier for hopping is the highest saddle on the lowest route that was found from the adatom's lowest site to a copy of it, less that site's energy. On flat faces, mostly of metals, r²SCAN+rVV10's barriers have a median error of 26% against 87 measurements, which misses our mark of 20%."}], "members": [{"member": "3% of biaxial compression", "r²SCAN+rVV10": 0.759, "PBEsol": 0.781, "RPBE": 0.716}, {"member": "1.5% of biaxial compression", "r²SCAN+rVV10": 0.74, "PBEsol": 0.765, "RPBE": 0.7}, {"member": "no strain", "r²SCAN+rVV10": 0.725, "PBEsol": 0.747, "RPBE": 0.684}, {"member": "1.5% of biaxial tension", "r²SCAN+rVV10": 0.712, "PBEsol": 0.728, "RPBE": 0.667}, {"member": "3% of biaxial tension", "r²SCAN+rVV10": 0.696, "PBEsol": 0.712, "RPBE": 0.65}], "agreement": {"margin": 0.02, "all methods": {"on_each_member's_sign": {"agree": 5, "disagree": 0}, "on_each_pair's_order": {"agree": 6, "disagree": 0, "too_close_to_tell": 4}}, "PBEsol against r²SCAN+rVV10": {"on_each_member's_sign": {"agree": 5, "disagree": 0}, "on_each_pair's_order": {"agree": 6, "disagree": 0, "too_close_to_tell": 4}, "mean_difference": 0.0202, "mean_absolute_difference_as_percent_of_the_mean_size": 2.8, "mean_absolute_difference_in_changes_between_members_as_percent_of_their_mean_size": 15.6}, "RPBE against r²SCAN+rVV10": {"on_each_member's_sign": {"agree": 5, "disagree": 0}, "on_each_pair's_order": {"agree": 6, "disagree": 0, "too_close_to_tell": 4}, "mean_difference": -0.043, "mean_absolute_difference_as_percent_of_the_mean_size": 5.9, "mean_absolute_difference_in_changes_between_members_as_percent_of_their_mean_size": 10.4}}}, {"quantity": "adsorption energy, in eV", "methods_and_checks": ["Plane-wave PAW in the DFT code. Sites and paths were searched on a learned potential that was corrected to each member's first method, and were converged in every semilocal one, while any hybrid's values are single points. An adsorption energy is from the clean slab and the free atom, and is negative where the atom binds. Against 26 measured adsorption energies of metal atoms, nearly all on metals, r²SCAN+rVV10's median error is 26% (0.53 eV; always guessing the measured median gives 15%), and it binds too strongly in 21. That misses our mark of 10%."], "members": [{"member": "3% of biaxial compression", "r²SCAN+rVV10": -6.168, "PBEsol": -7.175, "RPBE": -5.741}, {"member": "1.5% of biaxial compression", "r²SCAN+rVV10": -6.196, "PBEsol": -7.192, "RPBE": -5.757}, {"member": "no strain", "r²SCAN+rVV10": -6.214, "PBEsol": -7.21, "RPBE": -5.771}, {"member": "1.5% of biaxial tension", "r²SCAN+rVV10": -6.248, "PBEsol": -7.24, "RPBE": -5.798}, {"member": "3% of biaxial tension", "r²SCAN+rVV10": -6.275, "PBEsol": -7.266, "RPBE": -5.816}], "agreement": {"margin": 0.02, "all methods": {"on_each_member's_sign": {"agree": 5, "disagree": 0}, "on_each_pair's_order": {"agree": 7, "disagree": 0, "too_close_to_tell": 3}}, "PBEsol against r²SCAN+rVV10": {"on_each_member's_sign": {"agree": 5, "disagree": 0}, "on_each_pair's_order": {"agree": 8, "disagree": 0, "too_close_to_tell": 2}, "mean_difference": -0.996, "mean_absolute_difference_as_percent_of_the_mean_size": 16.0, "mean_absolute_difference_in_changes_between_members_as_percent_of_their_mean_size": 13.5}, "RPBE against r²SCAN+rVV10": {"on_each_member's_sign": {"agree": 5, "disagree": 0}, "on_each_pair's_order": {"agree": 7, "disagree": 0, "too_close_to_tell": 3}, "mean_difference": 0.444, "mean_absolute_difference_as_percent_of_the_mean_size": 7.1, "mean_absolute_difference_in_changes_between_members_as_percent_of_their_mean_size": 28.2}}}]}